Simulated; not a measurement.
{"formula": "PaZrSe4", "space_group": "C2/m", "property": "band gap", "method": {"name": "HSE06, without phonons or spin–orbit coupling", "program": "dft", "known_error": "We have no test on such magnets, and in our tests on four magnetic dioxides of actinides HSE06 missed the measured gap by 0.3 eV on average."}, "notes": ["The least direct gap is taken within one spin.", "HSE06 with spin–orbit coupling isn't set up here for magnets.", "Spin–orbit coupling, which is left out, splits a partly filled f shell, and may change this gap markedly.", "Coordinates of k are in the reciprocal axes of the conventional cell.", "The remaining notes are on the crystal's structure and ground state.", "Few compounds of Pa have been made, so a missing competing phase is likelier than usual.", "A partly filled 5f shell has several states in r²SCAN, and a calculation can end in one that is up to 0.1 eV per atom above the lowest, with another gap and another ranking of the magnetic orders.", "r²SCAN puts the filled 5f levels of protactinium too high and the empty ones too low, which can close a gap, and then makes its magnetic order unreliable.", "r²SCAN+rVV10 can give a metal moments that are too large, or that the real one lacks, and can choose the wrong order."], "caution": "Some of these results are doubtful; see the notes after them.", "values": {"band_gap_eV": 0.79, "gap_type": "indirect", "valence_top_at": "zone-boundary point k = (0.5, 0.5, −0.5)", "conduction_bottom_at": "zone-boundary point k = (1, 0, 0)", "least_direct_gap_eV": 0.88, "least_direct_gap_at": "zone-boundary point k = (0.5, 0.5, −0.5)", "band_gap_with_spin_orbit_eV": null, "sizes_of_the_largest_moments_within_atomic_spheres_μB": {"Pa": 0.92}}, "structure": {"cell": {"a": 12.699, "b": 3.928, "c": 6.94, "beta": 101.38}, "sites": [["Pa", "2a", 0, 0, 0], ["Zr", "2d", 0, 0.5, 0.5], ["Se", "4i", 0.1228, 0, 0.3859], ["Se", "4i", 0.3731, 0, 0.1408]], "relaxed_in": "r²SCAN+rVV10", "starting_structure": "a calculated one from the Alexandria database"}, "ground_state": {"method": "r²SCAN+rVV10", "program": "dft", "energy_above_hull_meV_per_atom": 75, "band_gap_eV": 0.0, "band_gap_with_spin_orbit_eV": 0.0, "magnetic_order": "ferromagnetic", "kind_of_order_is_decided_in_this_method": false}, "notes_on_the_results": {"notes": ["Both edges belong to the majority spin.", "HSE06's state is the lower of two that were found with the d or f orbitals filled differently, by 12 meV per atom.", "The structure was relaxed as a metal's, since r²SCAN+rVV10 leaves it no gap.", "The remaining notes are on the crystal's structure and ground state.", "The ground state's moments on protactinium are the spins alone, without the orbital moments that spin–orbit coupling brings. The real moments on protactinium, and their order, may be quite different, or they may vanish.", "The magnetic order is undecided, since the lowest states are too close to rank with confidence."]}, "run_times": {"this_property": ["HSE06 single point with band energies, 3 runs (6 atoms, 96 k-points, spin-polarised): from 86 min (bands at 9 k-points) to 1.9 h (bands at 8 k-points) on 16 vCPUs, summing to 5.2 h.", "PBEsol+U single point, 2 runs (6 atoms, 16 k-points, spin-polarised): 8 to 20 s each on 4 vCPUs (Intel Xeon).", "PBEsol+U search for the lowest filling of the orbitals (6 atoms, 16 k-points, spin-polarised, light settings): 20 s on 4 vCPUs (Intel Xeon).", "Together these used 84 vCPU-hours."]}}